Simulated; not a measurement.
{"series": "Permittivity and gap: rutile TiO₂ with 1 M for Ti and 1 N for O in 8 formula units, in the lowest arrangement found, stress-free", "what_changes": "M", "about": "These values are gathered from the members' own records, and the series may have further members that aren't given here. A pair of members is compared in the methods that have both. The methods disagree on it if two put it in opposite orders, each by more than any stated margin, and it's otherwise too close to tell if one is within that margin. Signs are counted likewise. A percentage is null where the mean size is within the margin. Agreement between methods doesn't show that they're right.", "quantities": [{"quantity": "1000 over the mean static permittivity", "methods_and_checks": ["DFT in VASP at 0 K, in small ordered cells, from structures that the learned potential PET-MAD proposed. Each functional has its own relaxations. A ferroelectric cell's permittivity is that of one frozen domain. So a dopant or strain that makes it more polar can lower it here, and yet raise it at room temperature, by bringing the Curie point nearer. No such permittivity has a check against measurements. Of the checks against measurements that bear on such cells, r²SCAN+rVV10 passed 1 and missed 3, as the members' records say. It missed the check of changes with doping and alloying. A doped cell is one arrangement in one shape of cell, either of which can decide the sign of a change. Undoped rutile TiO₂ is much too soft here. Its permittivity in r²SCAN+rVV10 is about 270 along a and 440 along c, against a measured 90 and 167 at room temperature, and 115 and 251 at 4 K (Samara and Peercy). So it probably turns polar too readily with strain or dopants. In PBEsol even the stress-free crystal distorts, by its vibration at (½, ½, ¼), which the real one doesn't."], "members": [{"member": "P", "note": "By formal charges, its ions' shifts give a polarisation in µC/cm² of 26.8 in r²SCAN+rVV10, 26.4 in PBEsol and 27.2 in the LDA. Its own record lists a doubt.", "r²SCAN+rVV10": 14.8, "PBEsol": 13.4, "LDA": 15.4}, {"member": "Sb", "note": "By formal charges, its ions' shifts give a polarisation in µC/cm² of 1.2 in r²SCAN+rVV10, 3.4 in PBEsol and 0.3 in the LDA. Its own record lists a doubt.", "r²SCAN+rVV10": 7.9, "PBEsol": 6.3, "LDA": 7.1}, {"member": "Ta", "note": "By formal charges, its ions' shifts give a polarisation in µC/cm² of 3.3 in r²SCAN+rVV10, 4.4 in PBEsol and 2.2 in the LDA. Its own record lists a doubt.", "r²SCAN+rVV10": 6.7, "PBEsol": 5.2, "LDA": 7.4}, {"member": "V", "note": "By formal charges, its ions' shifts give a polarisation in µC/cm² of 17.8 in r²SCAN+rVV10, 22.2 in PBEsol and 18.6 in the LDA. Its own record lists a doubt.", "r²SCAN+rVV10": 7.2, "PBEsol": 6.1, "LDA": 7.4}], "agreement": {"margin": 0.4, "all methods": {"on_each_member's_sign": {"agree": 4, "disagree": 0}, "on_each_pair's_order": {"agree": 3, "disagree": 0, "too_close_to_tell": 3}}, "PBEsol against r²SCAN+rVV10": {"on_each_member's_sign": {"agree": 4, "disagree": 0}, "on_each_pair's_order": {"agree": 5, "disagree": 0, "too_close_to_tell": 1}, "mean_difference": -1.4, "mean_absolute_difference_as_percent_of_the_mean_size": 15.3, "mean_absolute_difference_in_changes_between_members_as_percent_of_their_mean_size": 6.4}, "LDA against r²SCAN+rVV10": {"on_each_member's_sign": {"agree": 4, "disagree": 0}, "on_each_pair's_order": {"agree": 3, "disagree": 0, "too_close_to_tell": 3}, "mean_difference": 0.175, "mean_absolute_difference_as_percent_of_the_mean_size": 6.3, "mean_absolute_difference_in_changes_between_members_as_percent_of_their_mean_size": 19.6}}}, {"quantity": "the permittivity between fields of ±1 MV/cm along the most polarisable axis", "methods_and_checks": ["DFT in VASP at 0 K, in small ordered cells, from structures that the learned potential PET-MAD proposed. Each functional has its own relaxations. Of the checks against measurements that bear on such cells, r²SCAN+rVV10 passed none and missed 1, as the members' records say. A doped cell is one arrangement in one shape of cell, either of which can decide the sign of a change."], "members": [{"member": "P", "note": "Its own record lists a doubt.", "r²SCAN+rVV10": 79.3, "PBEsol": 89.1, "LDA": 72.9}, {"member": "Sb", "note": "Its own record lists a doubt.", "r²SCAN+rVV10": 149.0, "PBEsol": 195.0, "LDA": 150.0}, {"member": "Ta", "note": "Its own record lists a doubt.", "r²SCAN+rVV10": 161.0, "PBEsol": 202.0, "LDA": 149.0}, {"member": "V", "note": "Its own record lists a doubt.", "r²SCAN+rVV10": 182.0, "PBEsol": 233.0, "LDA": 182.0}], "agreement": {"margin": 5.5, "all methods": {"on_each_member's_sign": {"agree": 4, "disagree": 0}, "on_each_pair's_order": {"agree": 5, "disagree": 0, "too_close_to_tell": 1}}, "PBEsol against r²SCAN+rVV10": {"on_each_member's_sign": {"agree": 4, "disagree": 0}, "on_each_pair's_order": {"agree": 6, "disagree": 0}, "mean_difference": 37.0, "mean_absolute_difference_as_percent_of_the_mean_size": 25.9, "mean_absolute_difference_in_changes_between_members_as_percent_of_their_mean_size": 40.2}, "LDA against r²SCAN+rVV10": {"on_each_member's_sign": {"agree": 4, "disagree": 0}, "on_each_pair's_order": {"agree": 5, "disagree": 0, "too_close_to_tell": 1}, "mean_difference": -4.35, "mean_absolute_difference_as_percent_of_the_mean_size": 3.4, "mean_absolute_difference_in_changes_between_members_as_percent_of_their_mean_size": 14.2}}}, {"quantity": "the gap, in eV", "methods_and_checks": ["DFT in VASP at 0 K, in small ordered cells, from structures that the learned potential PET-MAD proposed. Each functional has its own relaxations, but for the hybrids and any G₀W₀, which are on the r²SCAN+rVV10 structures. Of the checks against measurements that bear on such cells, HSE06 passed 1 and missed none, as the members' records say. A doped cell is one arrangement in one shape of cell, either of which can decide the sign of a change."], "members": [{"member": "P", "note": "Its own record lists a doubt.", "r²SCAN+rVV10": 2.03, "PBEsol": 1.72, "LDA": 1.66, "HSE06": 3.1, "dielectric-dependent hybrid": 2.92}, {"member": "Sb", "note": "Its own record lists a doubt.", "r²SCAN+rVV10": 2.01, "PBEsol": 1.6, "LDA": 1.58, "HSE06": 3.1, "dielectric-dependent hybrid": 2.82}, {"member": "Ta", "note": "Its own record lists a doubt.", "r²SCAN+rVV10": 2.1, "PBEsol": 1.79, "LDA": 1.75, "HSE06": 3.19, "dielectric-dependent hybrid": 2.88}, {"member": "V", "note": "Its own record lists a doubt.", "r²SCAN+rVV10": 1.93, "PBEsol": 1.63, "LDA": 1.58, "HSE06": 3.13, "dielectric-dependent hybrid": 2.73}], "agreement": {"margin": 0.02, "all methods": {"on_each_member's_sign": {"agree": 4, "disagree": 0}, "on_each_pair's_order": {"agree": 2, "disagree": 3, "too_close_to_tell": 1}}, "PBEsol against r²SCAN+rVV10": {"on_each_member's_sign": {"agree": 4, "disagree": 0}, "on_each_pair's_order": {"agree": 4, "disagree": 1, "too_close_to_tell": 1}, "mean_difference": -0.332, "mean_absolute_difference_as_percent_of_the_mean_size": 16.5, "mean_absolute_difference_in_changes_between_members_as_percent_of_their_mean_size": 62.3}, "LDA against r²SCAN+rVV10": {"on_each_member's_sign": {"agree": 4, "disagree": 0}, "on_each_pair's_order": {"agree": 4, "disagree": 0, "too_close_to_tell": 2}, "mean_difference": -0.375, "mean_absolute_difference_as_percent_of_the_mean_size": 18.6, "mean_absolute_difference_in_changes_between_members_as_percent_of_their_mean_size": 49.1}, "HSE06 against r²SCAN+rVV10": {"on_each_member's_sign": {"agree": 4, "disagree": 0}, "on_each_pair's_order": {"agree": 3, "disagree": 2, "too_close_to_tell": 1}, "mean_difference": 1.11, "mean_absolute_difference_as_percent_of_the_mean_size": 55.1, "mean_absolute_difference_in_changes_between_members_as_percent_of_their_mean_size": 73.6}, "dielectric-dependent hybrid against r²SCAN+rVV10": {"on_each_member's_sign": {"agree": 4, "disagree": 0}, "on_each_pair's_order": {"agree": 4, "disagree": 1, "too_close_to_tell": 1}, "mean_difference": 0.82, "mean_absolute_difference_as_percent_of_the_mean_size": 40.6, "mean_absolute_difference_in_changes_between_members_as_percent_of_their_mean_size": 64.2}}}]}